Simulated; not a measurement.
{"formula": "Mg2Pb", "space_group": "Fm-3m", "property": "the gap in a hybrid made for molecules, with unscreened exchange at long range", "method": {"name": "a long-range corrected hybrid, starting from the crystal as relaxed in r²SCAN", "program": "dft", "settings": {"hybrid": "LC-wPBE"}, "run_in": "LC-ωPBE", "as_run": ["The DFT code calculated the crystal as relaxed in r²SCAN, with no atom moved, in LC-ωPBE, which has no exact exchange at short range and 100% at long range, on PBE."], "in_general": "CAM-B3LYP (Yanai et al., 2004) and LC-ωPBE (Vydrov and Scuseria, 2006) lack a crystal's screening. Spin–orbit coupling and zero-point motion are left out. Allowing for those, in our tests CAM-B3LYP's gaps were 1 to 3 eV too wide in semiconductors and main-group oxides, and LC-ωPBE's 4 to 5, reaching 5 and 7 with partly filled d shells. CAM-B3LYP was within about 1 eV in alkali halides and alkaline-earth fluorides. The DFT code gives the levels and the moments. Our own scripts find the band edges, taking levels between the k-mesh's points from a like hybrid of shorter range.", "caveats": ["Spin–orbit coupling, which is left out, may narrow this gap. In our tests on 186 insulators with lead, pooled over methods from PBE and r²SCAN to hybrids and G₀W₀, it took 0.3 eV off the gap in the median, and up to 1.4."]}, "notes": ["The DFT code calculated the crystal as relaxed in r²SCAN, with no atom moved, in LC-ωPBE, which has no exact exchange at short range and 100% at long range, on PBE."], "values": {"band_gap_by_LC-ωPBE_in_eV": 3.61}, "structure": {"cell": {"a": 6.828}, "sites": [["Mg", "8c", 0.25, 0.25, 0.25], ["Pb", "4a", 0, 0, 0]], "relaxed_in": "r²SCAN", "starting_structure": "a measured one from the Crystallography Open Database"}, "notes_on_the_results": {"notes": ["Band gap (LC-ωPBE): 3.61 eV, indirect, from Γ to X. The least direct gap is 4.25 eV, at Γ. Spin–orbit coupling, which is left out, may narrow this gap. In our tests on 186 insulators with lead, pooled over methods from PBE and r²SCAN to hybrids and G₀W₀, it took 0.3 eV off the gap in the median, and up to 1.4. r²SCAN's own gap is 0.26 eV, and its least direct gap is 0.67 eV."]}, "run_times": {"this_calculation": ["LC-ωPBE single point (3 atoms, 6×6×6 k-mesh): 9 s on 16 vCPUs (Intel Xeon).", "The DFT code, double-range-separated hybrid single point with band energies (3 atoms, 6×6×6 k-mesh, bands at 2 k-points): 11 s on 16 vCPUs (Intel Xeon).", "Together these used 5.3 vCPU-minutes."]}}